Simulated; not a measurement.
{"series": "SiH3OC(CH3)(CHC(CH3)(O))* → acac* + SiH3* (acac is acetylacetonate, C5H7O2), on the clean faces of conductors", "what_changes": "the face", "about": "These values are gathered from the members' own records, and the series may have further members that aren't given here. A pair of members is compared in the methods that have both. The methods disagree on it if two put it in opposite orders, each by more than any stated margin, and it's otherwise too close to tell if one is within that margin. Signs are counted likewise. A percentage is null where the mean size is within the margin. Agreement between methods doesn't show that they're right.", "quantities": [{"quantity": "the reaction's energy, in eV", "methods_and_checks": ["Plane-wave PAW DFT. rev-vdW-DF2 made the structures and vibrations, from starts that learned potentials proposed, and r²SCAN+rVV10, optB88-vdW and RPBE are single points on those structures. optB88-vdW is close kin to rev-vdW-DF2, so their agreement shows little, and RPBE has no dispersion, so it binds large fragments too weakly. A star marks what is adsorbed. Each fragment is alone in its cell on a clean face, where a film that grows is crowded and rough. Energies are electronic, with no zero-point energy unless they say so. Against 9 binding energies of H, O and small molecules on Ru, Rh and Ir, derived from measurements, the mean absolute error was 0.33 eV (29% of the mean size) in rev-vdW-DF2, 0.49 (43%) in r²SCAN+rVV10, 0.33 (29%) in optB88-vdW and 0.29 (25%) in RPBE. In rev-vdW-DF2, all of them were too strong. RPBE's error is mostly that of NH₃ and two alkanes, which it binds too weakly or not at all. In rev-vdW-DF2, 7 differences between them of over 0.2 eV (0.61 on average) were 25% off, and 100% had the right sign. So rev-vdW-DF2 missed our pass mark (0.2 eV and 25%, with differences under 50% off and 85% right in sign). Trends between faces are barely tested. No measured case had a halogen, a precursor or a large ligand, or was on Mo or a compound."], "members": [{"member": "Co(0001)", "note": "SiH3OC(CH3)(CHC(CH3)(O))* is taken as it lands from the gas, with no full bond from its Si to the slab. A form with one may be much lower, and may be the one in which it lands on another face. ", "rev-vdW-DF2": -1.91, "r²SCAN+rVV10": -1.95, "optB88-vdW": -1.52, "RPBE": -0.91}, {"member": "CoSi(100)", "rev-vdW-DF2": 0.14, "r²SCAN+rVV10": 0.07, "optB88-vdW": 0.27, "RPBE": 0.1}, {"member": "CoSi₂(110)", "note": "SiH3OC(CH3)(CHC(CH3)(O))* is taken as it lands from the gas, with no full bond from its Si to the slab. A form with one may be much lower, and may be the one in which it lands on another face. ", "rev-vdW-DF2": -0.77, "r²SCAN+rVV10": -1.04, "optB88-vdW": -0.63, "RPBE": -0.73}, {"member": "CoSi₂(111)", "note": "SiH3OC(CH3)(CHC(CH3)(O))* is taken as it lands from the gas, with no full bond from its Si to the slab. A form with one may be much lower, and may be the one in which it lands on another face. ", "rev-vdW-DF2": -0.55, "r²SCAN+rVV10": -0.63, "optB88-vdW": -0.44, "RPBE": -0.85}, {"member": "CsCl-type RuSi(110)", "rev-vdW-DF2": 0.25, "r²SCAN+rVV10": 0.25, "optB88-vdW": 0.21, "RPBE": -0.03}, {"member": "Cu(111)", "rev-vdW-DF2": 0.03, "r²SCAN+rVV10": -0.09, "optB88-vdW": 0.0, "RPBE": -0.07}, {"member": "Ir(111)", "note": "SiH3OC(CH3)(CHC(CH3)(O))* is taken as it lands from the gas, with no full bond from its Si to the slab. A form with one may be much lower, and may be the one in which it lands on another face. ", "rev-vdW-DF2": -0.54, "r²SCAN+rVV10": -0.57, "optB88-vdW": -0.45}, {"member": "IrSi(011)", "note": "SiH3OC(CH3)(CHC(CH3)(O))* is taken as it lands from the gas, with no full bond from its Si to the slab. A form with one may be much lower, and may be the one in which it lands on another face. ", "rev-vdW-DF2": -1.3, "r²SCAN+rVV10": -1.55, "optB88-vdW": -1.07, "RPBE": -1.18}, {"member": "MnP-type RhSi(011)", "note": "SiH3OC(CH3)(CHC(CH3)(O))* is taken as it lands from the gas, with no full bond from its Si to the slab. A form with one may be much lower, and may be the one in which it lands on another face. ", "rev-vdW-DF2": -0.74, "r²SCAN+rVV10": -0.85, "optB88-vdW": -0.45, "RPBE": -0.44}, {"member": "Mo(110)", "rev-vdW-DF2": -0.66, "r²SCAN+rVV10": -0.71, "optB88-vdW": -0.65, "RPBE": -0.66}, {"member": "Mo(111)", "rev-vdW-DF2": -1.77, "r²SCAN+rVV10": -2.0, "optB88-vdW": -1.58, "RPBE": -1.76}, {"member": "Mo(321)", "rev-vdW-DF2": -1.46, "r²SCAN+rVV10": -1.56, "optB88-vdW": -1.38, "RPBE": -1.18}, {"member": "Ni(111)", "note": "SiH3OC(CH3)(CHC(CH3)(O))* is taken as it lands from the gas, with no full bond from its Si to the slab. A form with one may be much lower, and may be the one in which it lands on another face. ", "rev-vdW-DF2": -1.78, "r²SCAN+rVV10": -2.34, "optB88-vdW": -1.44, "RPBE": -0.39}, {"member": "NiSi(010)", "note": "SiH3* has a pose 0.10 eV lower in rev-vdW-DF2 that counts as broken, though its Si–H distance is only 2.08 Å, so its energy depends on where a bond is taken to end.", "rev-vdW-DF2": -0.41, "r²SCAN+rVV10": -0.42, "optB88-vdW": -0.49, "RPBE": -0.67}, {"member": "NiSi(111)", "note": "SiH3OC(CH3)(CHC(CH3)(O))* is taken as it lands from the gas, with no full bond from its Si to the slab. A form with one may be much lower, and may be the one in which it lands on another face. ", "rev-vdW-DF2": -0.83, "r²SCAN+rVV10": -1.0, "optB88-vdW": -0.74, "RPBE": -1.02}, {"member": "NiSi₂(111)", "note": "SiH3OC(CH3)(CHC(CH3)(O))* is taken as it lands from the gas, with no full bond from its Si to the slab. A form with one may be much lower, and may be the one in which it lands on another face. ", "rev-vdW-DF2": -0.01, "r²SCAN+rVV10": -0.08, "optB88-vdW": 0.03, "RPBE": -0.29}, {"member": "Pt(111)", "note": "SiH3OC(CH3)(CHC(CH3)(O))* is taken as it lands from the gas, with no full bond from its Si to the slab. A form with one may be much lower, and may be the one in which it lands on another face. ", "rev-vdW-DF2": -0.37, "r²SCAN+rVV10": -0.5, "optB88-vdW": -0.28, "RPBE": -0.42}, {"member": "PtSi(011)", "note": "SiH3OC(CH3)(CHC(CH3)(O))* is taken as it lands from the gas, with no full bond from its Si to the slab. A form with one may be much lower, and may be the one in which it lands on another face. ", "rev-vdW-DF2": -0.15, "r²SCAN+rVV10": -0.25, "optB88-vdW": -0.1, "RPBE": -0.5}, {"member": "Rh(211)", "note": "SiH3OC(CH3)(CHC(CH3)(O))* is taken as it lands from the gas, with no full bond from its Si to the slab. A form with one may be much lower, and may be the one in which it lands on another face. ", "rev-vdW-DF2": -1.65, "r²SCAN+rVV10": -1.94, "optB88-vdW": -1.44, "RPBE": -1.61}, {"member": "Ru(10-11)", "note": "SiH3OC(CH3)(CHC(CH3)(O))* is taken as it lands from the gas, with no full bond from its Si to the slab. A form with one may be much lower, and may be the one in which it lands on another face. ", "rev-vdW-DF2": -3.63, "r²SCAN+rVV10": -4.15, "optB88-vdW": -3.21, "RPBE": -2.27}, {"member": "ScSi(010)", "rev-vdW-DF2": -0.47, "r²SCAN+rVV10": -0.48, "optB88-vdW": -0.53, "RPBE": -0.85}]}, {"quantity": "the barrier, as the rise from the reactants to the highest of them, the top and the products, in eV", "methods_and_checks": ["Plane-wave PAW DFT. rev-vdW-DF2 made the structures and vibrations, from starts that learned potentials proposed, and r²SCAN+rVV10, optB88-vdW and RPBE are single points on those structures. optB88-vdW is close kin to rev-vdW-DF2, so their agreement shows little, and RPBE has no dispersion, so it binds large fragments too weakly. A star marks what is adsorbed. Each fragment is alone in its cell on a clean face, where a film that grows is crowded and rough. Energies are electronic, with no zero-point energy unless they say so. Against 15 barriers of small molecules on Ru, Rh, Ir and NiAl, derived from measurements (three are those of functionals that match molecular beams, one of them RPBE), the mean absolute error was 0.41 eV (46% of the mean size) in rev-vdW-DF2, 0.50 (55%) in r²SCAN+rVV10, 0.35 (39%) in optB88-vdW and 0.16 (18%) in RPBE. On average rev-vdW-DF2 put the 7 from the gas 0.56 eV (77%) too low, the 5 splittings on the surface 0.29 eV (31%) too low and the 3 recombinations 0.28 eV (22%) too high. In rev-vdW-DF2, 29 differences between them of over 0.2 eV (0.87 on average) were 58% off, and 86% had the right sign. So rev-vdW-DF2 missed our pass mark (0.2 eV and 25%, with differences under 50% off and 85% right in sign). RPBE met it. Trends between faces are barely tested. No measured case had a halogen, a precursor or a large ligand, or was on Mo or a silicide."], "members": [{"member": "Co(0001)", "note": "On the lowest proposed path DFT couldn't converge this step's saddle, so the barrier is only an estimate, which may be too high or too low. Further bonds part past its top. SiH3OC(CH3)(CHC(CH3)(O))* is taken as it lands from the gas, with no full bond from its Si to the slab. A form with one may be much lower, and may be the one in which it lands on another face. On PET-MAD the molecule broke as it landed in 100 of 112 tries, so it probably also has a faster way to split than this one.", "rev-vdW-DF2": 0.1, "r²SCAN+rVV10": 0.22, "optB88-vdW": 0.12, "RPBE": 0.0}, {"member": "CoSi(100)", "note": "On PET-MAD the molecule broke as it landed in 48 of 112 tries, so it probably also has a faster way to split than this one.", "rev-vdW-DF2": 1.09, "r²SCAN+rVV10": 1.17, "optB88-vdW": 1.15, "RPBE": 1.1}, {"member": "CoSi₂(110)", "note": "SiH3OC(CH3)(CHC(CH3)(O))* is taken as it lands from the gas, with no full bond from its Si to the slab. A form with one may be much lower, and may be the one in which it lands on another face. On PET-MAD the molecule broke as it landed in 56 of 112 tries, so it probably also has a faster way to split than this one.", "rev-vdW-DF2": 0.91, "r²SCAN+rVV10": 0.92, "optB88-vdW": 0.97, "RPBE": 1.11}, {"member": "CoSi₂(111)", "note": "SiH3OC(CH3)(CHC(CH3)(O))* is taken as it lands from the gas, with no full bond from its Si to the slab. A form with one may be much lower, and may be the one in which it lands on another face. ", "rev-vdW-DF2": 0.69, "r²SCAN+rVV10": 0.86, "optB88-vdW": 0.72, "RPBE": 0.39}, {"member": "CsCl-type RuSi(110)", "note": "On PET-MAD the molecule broke as it landed in 50 of 112 tries, so it probably also has a faster way to split than this one.", "rev-vdW-DF2": 0.86, "r²SCAN+rVV10": 0.89, "optB88-vdW": 0.91, "RPBE": 0.96}, {"member": "Cu(111)", "note": "On PET-MAD the molecule broke as it landed in 19 of 112 tries, so it probably also has a faster way to split than this one.", "rev-vdW-DF2": 0.52, "r²SCAN+rVV10": 0.5, "optB88-vdW": 0.54, "RPBE": 0.6}, {"member": "Ir(100)", "note": "On the lowest proposed path DFT couldn't converge this step's saddle, so the barrier is only an estimate, which may be too high or too low. Further bonds part past its top. SiH3OC(CH3)(CHC(CH3)(O))* is taken as it lands from the gas, with no full bond from its Si to the slab. A form with one may be much lower, and may be the one in which it lands on another face. On PET-MAD the molecule broke as it landed in 92 of 112 tries, so it probably also has a faster way to split than this one.", "rev-vdW-DF2": 0.09, "r²SCAN+rVV10": 0.02, "optB88-vdW": 0.14, "RPBE": 0.25}, {"member": "Ir(111)", "note": "On the lowest proposed path DFT couldn't converge this step's saddle, so the barrier is only an estimate, which may be too high or too low. Further bonds part past its top. SiH3OC(CH3)(CHC(CH3)(O))* is taken as it lands from the gas, with no full bond from its Si to the slab. A form with one may be much lower, and may be the one in which it lands on another face. On PET-MAD the molecule broke as it landed in 53 of 64 tries, so it probably also has a faster way to split than this one.", "r²SCAN+rVV10": 0.85, "optB88-vdW": 0.56, "RPBE": 0.0}, {"member": "Ir(211)", "note": "On the lowest proposed path DFT couldn't converge this step's saddle, so the barrier is only an estimate, which may be too high or too low. Further bonds part past its top. SiH3OC(CH3)(CHC(CH3)(O))* is taken as it lands from the gas, with no full bond from its Si to the slab. A form with one may be much lower, and may be the one in which it lands on another face. On PET-MAD the molecule broke as it landed in 98 of 112 tries, so it probably also has a faster way to split than this one.", "rev-vdW-DF2": 0.34, "r²SCAN+rVV10": 0.34, "optB88-vdW": 0.31, "RPBE": 0.34}, {"member": "IrSi(011)", "note": "On the lowest proposed path DFT couldn't converge this step's saddle, so the barrier is only an estimate, which may be too high or too low. Further bonds part past its top. SiH3OC(CH3)(CHC(CH3)(O))* is taken as it lands from the gas, with no full bond from its Si to the slab. A form with one may be much lower, and may be the one in which it lands on another face. On PET-MAD the molecule broke as it landed in 19 of 112 tries, so it probably also has a faster way to split than this one.", "rev-vdW-DF2": 1.06, "r²SCAN+rVV10": 1.01, "optB88-vdW": 1.05, "RPBE": 0.92}, {"member": "MnP-type RhSi(011)", "note": "SiH3OC(CH3)(CHC(CH3)(O))* is taken as it lands from the gas, with no full bond from its Si to the slab. A form with one may be much lower, and may be the one in which it lands on another face. ", "rev-vdW-DF2": 0.79, "r²SCAN+rVV10": 0.85, "optB88-vdW": 0.93, "RPBE": 0.87}, {"member": "Mo(110)", "note": "On PET-MAD the molecule broke as it landed in 86 of 112 tries, so it probably also has a faster way to split than this one.", "r²SCAN+rVV10": 0.22, "optB88-vdW": 0.26, "RPBE": 0.3}, {"member": "Mo(111)", "note": "On the lowest proposed path DFT couldn't converge this step's saddle, so the barrier is only an estimate, which may be too high or too low. On PET-MAD the molecule broke as it landed in 75 of 112 tries, so it probably also has a faster way to split than this one.", "rev-vdW-DF2": 0.03, "r²SCAN+rVV10": 0.07, "optB88-vdW": 0.04, "RPBE": 0.0}, {"member": "Mo(321)", "note": "On PET-MAD the molecule broke as it landed in 79 of 112 tries, so it probably also has a faster way to split than this one.", "rev-vdW-DF2": 0.14, "r²SCAN+rVV10": 0.24, "optB88-vdW": 0.19, "RPBE": 0.45}, {"member": "Ni(111)", "note": "On the lowest proposed path DFT couldn't converge this step's saddle, so the barrier is only an estimate, which may be too high or too low. SiH3OC(CH3)(CHC(CH3)(O))* is taken as it lands from the gas, with no full bond from its Si to the slab. A form with one may be much lower, and may be the one in which it lands on another face. On PET-MAD the molecule broke as it landed in 96 of 112 tries, so it probably also has a faster way to split than this one.", "r²SCAN+rVV10": 0.12, "RPBE": 0.6}, {"member": "NiSi(010)", "note": "SiH3* has a pose 0.10 eV lower in rev-vdW-DF2 that counts as broken, though its Si–H distance is only 2.08 Å, so its energy depends on where a bond is taken to end.", "rev-vdW-DF2": 0.7, "r²SCAN+rVV10": 0.88, "optB88-vdW": 0.6, "RPBE": 0.47}, {"member": "NiSi(111)", "note": "SiH3OC(CH3)(CHC(CH3)(O))* is taken as it lands from the gas, with no full bond from its Si to the slab. A form with one may be much lower, and may be the one in which it lands on another face. ", "rev-vdW-DF2": 0.32, "r²SCAN+rVV10": 0.25, "optB88-vdW": 0.45, "RPBE": 0.44}, {"member": "NiSi₂(111)", "note": "SiH3OC(CH3)(CHC(CH3)(O))* is taken as it lands from the gas, with no full bond from its Si to the slab. A form with one may be much lower, and may be the one in which it lands on another face. ", "rev-vdW-DF2": 0.9, "r²SCAN+rVV10": 1.0, "optB88-vdW": 0.95, "RPBE": 0.74}, {"member": "Pt(111)", "note": "On the lowest proposed path DFT couldn't converge this step's saddle, so the barrier is only an estimate, which may be too high or too low. Further bonds part past its top. SiH3OC(CH3)(CHC(CH3)(O))* is taken as it lands from the gas, with no full bond from its Si to the slab. A form with one may be much lower, and may be the one in which it lands on another face. On PET-MAD the molecule broke as it landed in 100 of 112 tries, so it probably also has a faster way to split than this one.", "rev-vdW-DF2": 0.01, "r²SCAN+rVV10": 0.03, "optB88-vdW": 0.0, "RPBE": 0.0}, {"member": "PtSi(011)", "note": "The saddle's mode hardly changes the reacting O–Si distance, so it's mainly another motion, such as a turn, a slide or an approach to the slab. SiH3OC(CH3)(CHC(CH3)(O))* is taken as it lands from the gas, with no full bond from its Si to the slab. A form with one may be much lower, and may be the one in which it lands on another face. ", "rev-vdW-DF2": 1.14, "r²SCAN+rVV10": 1.28, "optB88-vdW": 1.14, "RPBE": 0.93}, {"member": "Rh(111)", "note": "In DFT a rough band between a minimum of the reactants and one of the products showed no saddle above both, so the top is the highest minimum on it. Further bonds part past its top. SiH3OC(CH3)(CHC(CH3)(O))* is taken as it lands from the gas, with no full bond from its Si to the slab. A form with one may be much lower, and may be the one in which it lands on another face. On PET-MAD the molecule broke as it landed in 56 of 64 tries, so it probably also has a faster way to split than this one.", "r²SCAN+rVV10": 1.18, "optB88-vdW": 0.82, "RPBE": 0.0}, {"member": "Rh(211)", "note": "On the lowest proposed path DFT couldn't converge this step's saddle, so the barrier is only an estimate, which may be too high or too low. Further bonds part past its top. SiH3OC(CH3)(CHC(CH3)(O))* is taken as it lands from the gas, with no full bond from its Si to the slab. A form with one may be much lower, and may be the one in which it lands on another face. On PET-MAD the molecule broke as it landed in 105 of 112 tries, so it probably also has a faster way to split than this one.", "rev-vdW-DF2": 0.16, "r²SCAN+rVV10": 0.12, "optB88-vdW": 0.13, "RPBE": 0.19}, {"member": "Ru(10-11)", "note": "On the lowest proposed path DFT couldn't converge this step's saddle, so the barrier is only an estimate, which may be too high or too low. SiH3OC(CH3)(CHC(CH3)(O))* is taken as it lands from the gas, with no full bond from its Si to the slab. A form with one may be much lower, and may be the one in which it lands on another face. On PET-MAD the molecule broke as it landed in 97 of 112 tries, so it probably also has a faster way to split than this one.", "rev-vdW-DF2": 0.05, "r²SCAN+rVV10": 0.07, "optB88-vdW": 0.0, "RPBE": 0.14}, {"member": "ScSi(010)", "note": "On PET-MAD the molecule broke as it landed in 15 of 112 tries, so it probably also has a faster way to split than this one.", "rev-vdW-DF2": 0.19, "r²SCAN+rVV10": 0.27, "RPBE": 0.12}]}]}